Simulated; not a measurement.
{"formula": "LaZn2Al", "space_group": "Cmcm", "property": "surface energy and work function", "of": {"face": "(0 0 1)", "terminations": ["half a plane of Zn, with Zn at 0.80 Å beneath it as cut", "half a plane of Zn, with LaAl at 1.26 Å beneath it as cut"]}, "method": {"name": "r²SCAN on a slab", "program": "dft", "known_error": "In our r²SCAN tests, work functions were 0.2 eV too low on average and up to 0.7 (37 faces of 16 crystals), and five elements' mean surface energies within 21% of measurement; compounds' are untested."}, "notes": ["The surface stress is rough: in our test on one face of a metal, it went from 0.8 to 1.9 N/m with the mesh and the thickness.", "The cut leaves half of one plane on each side, and a face that ends in a whole plane can have very different values.", "The slab's two sides differ, so its energy and stress are their means, and any pair of numbers is in the order of the terminations.", "The slab is bare and stoichiometric. A learned potential (PET-OMat) chose its cut and starting positions, from which r²SCAN relaxed it, with its middle held. A reconstruction may have been missed, and no other thickness was tried."], "values": {"mean_surface_energy_J_per_m2": 1.15, "work_function_eV": [3.77, 3.53], "mean_tensile_surface_stress_averaged_over_directions_N_per_m": 0.7, "outer_atoms_move_out_from_slab_middle_A": [{"Zn": -0.25}, {"Zn": -0.14}]}, "structure": {"cell": {"a": 4.628, "b": 10.737, "c": 6.643}, "sites": [["La", "4c", 0, 0.1015, 0.25], ["Zn", "8f", 0, 0.3842, 0.0605], ["Al", "4c", 0, 0.8014, 0.25]], "relaxed_in": "r²SCAN", "starting_structure": "a calculated one from the Alexandria database", "slab": {"atoms": 32, "thickness_A": 13.3, "surface_cell": {"a": 4.63, "b": 10.74, "gamma": 90.0}}}, "ground_state": {"method": "r²SCAN", "program": "dft", "energy_above_hull_meV_per_atom": 37, "magnetic_order": "none"}, "notes_on_the_results": {"notes": ["The cut breaks 18.1 La–Zn (3.10 to 3.52 Å), 10.1 Zn–Al (2.78 to 2.87 Å), 8.1 La–Al (3.48 Å), 4.0 La–La (3.97 Å) and 4.0 Zn–Zn (2.52 to 2.61 Å) bonds per nm², for the two new faces together.", "Another cut of this face gives 1.17 J/m², as the mean of its two sides.", "Another cut of this face gives 1.17 J/m²."]}, "run_times": {"this_property": ["The learned potential PET-OMat, first guess at the structure, which DFT may not use (8 atoms): 8 s on 4 vCPUs (Intel Xeon).", "The learned potential PET-OMat, screening and relaxations of candidate slabs, 4 runs (at most 112 atoms): from 34 s (1 face) to 2.4 min (12 faces) on 16 vCPUs (AMD EPYC), summing to 4.5 min.", "r²SCAN relaxation in a fixed cell, 6 runs (cell with vacuum): from 16 s (16 atoms, 64 k-points, 5 steps) to 57 s (32 atoms, 32 k-points, 6 steps) on 16 vCPUs, summing to 2.8 min.", "r²SCAN single point, 10 runs: from 10 s (8 atoms, 1,440 k-points) to 67 s (32 atoms, 72 k-points, cell with vacuum) on 16 vCPUs, summing to 3.8 min.", "Together these used 3.0 vCPU-hours.", "These runs were for 6 cuts of its faces together."]}}